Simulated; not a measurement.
{"formula": "CdC5ONH5Cl2", "space_group": "C2/c", "property": "Bader charges", "method": {"name": "r²SCAN+rVV10, with Bader's analysis of the density", "program": "our DFT code", "known_error": "In our tests on over 100 crystals, our DFT code's and VASP's mean charges of an element differed by 0.01 e in the median, and by about 0.3 e at most, in perchlorates, where our DFT code's match a calculation with all the electrons."}, "notes": ["Sites are numbered by element in the order of the structure's list, and are given only where an element's atoms differ by 0.05 e or more.", "A Bader charge is not an oxidation state: in a salt it's usually smaller, and in an alloy it also counts how the atoms share the space.", "Our own script averages the atoms' charges, and gives any maximum of the density on a bond between two like atoms of a non-metal or metalloid to those atoms.", "The remaining notes are on the crystal's structure and ground state.", "The gap in r²SCAN+rVV10 is typically 20 to 30% too narrow, by our tests."], "structure": {"cell": {"a": 9.147, "b": 15.418, "c": 6.68, "beta": 127.26}, "sites": [["N", "4e", 0, 0.3679, 0.25], ["H", "4e", 0, 0.4339, 0.25], ["H", "8f", 0.0885, 0.2031, 0.6323], ["H", "8f", 0.0882, 0.3651, 0.6174], ["Cd", "4a", 0, 0, 0], ["C", "4e", 0, 0.1887, 0.25], ["C", "8f", 0.0478, 0.2367, 0.4633], ["C", "8f", 0.0486, 0.3252, 0.4585], ["O", "4e", 0, 0.105, 0.25], ["Cl", "8f", 0.2453, 0.0612, 0.9562]], "relaxed_in": "r²SCAN+rVV10", "starting_structure": "a measured one from the Crystallography Open Database"}, "values": {"mean_charges_e": {"N": -1.35, "H": 0.2, "Cd": 1.27, "C": 0.34, "O": -1.25, "Cl": -0.68}, "charges_of_unlike_sites_e": {"H1": 0.49, "H2": 0.1, "H3": 0.15, "C1": 0.79, "C2": 0.0, "C3": 0.45}, "mean_basin_volumes_Å3": {"N": 13.6, "H": 5.5, "Cd": 15.6, "C": 10.0, "O": 14.7, "Cl": 31.2}}, "ground_state": {"method": "r²SCAN+rVV10", "program": "our DFT code", "energy_above_hull_meV_per_atom": 171, "magnetic_order": "none"}, "notes_on_the_results": {"notes": ["The basins leave out 2% of the cell, where the density is under 0.001 electrons per bohr³."]}, "run_times": {"this_property": ["Our DFT code, r²SCAN+rVV10 single point with Bader charges (30 atoms, 120 k-points): 18 s on 16 vCPUs (AMD EPYC)."]}}